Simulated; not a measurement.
{"formula": "Sr2O(CN2)", "space_group": "R-3m", "property": "point defect", "of": {"defect": "Cl on O's site"}, "method": {"name": "r²SCAN supercell at one k-point, searched from several starting structures in PBEsol, relaxed in VASP, given its energies by single points in our DFT code, corrected for its size, and set against HSE06's band edges", "program": "VASP 6.6.1 for the supercells' structures, with our DFT code for their energies, our DFT code for the band edges and the permittivity, and pydefect 0.10.1 for the correction", "known_error": "Twenty donors' levels were 0.15 eV from measured ones on average, but the seven deeper than 0.1 eV were 0.4 off and the worst 1.4; formation energies were 0.5 eV off for Schottky and Frenkel pairs, nearly all in halides, and a like calculation of neutral oxygen vacancies was 0.8 eV off. All those tests but the oxygen vacancies' had VASP's energies for the supercells, and not our DFT code's. The cells weren't relaxed again in our DFT code, which would usually change the energies only slightly."}, "notes": ["Charges from +1 to −1 were calculated, in a supercell of 48 atoms whose images lie 9.9 Å apart. There, at one mean-value k-point, away from Γ, VASP relaxed ten defect structures with PBEsol, and then, with r²SCAN, the best at each charge that the defect held. A relaxation stops, often at its first step in the second functional, once it is predicted to gain under 4 meV more in the first or 8 meV in the second, and that gain is counted. One that runs out of steps may have up to 50 meV left. The size correction (after Kumagai and Oba) uses a static permittivity of 10.6 to 11.8 by axis.", "The remaining notes are on the crystal's structure and ground state.", "The gap in r²SCAN is typically 20 to 30% too narrow, by our tests."], "caution": "Some of these results are doubtful; see the notes after them.", "structure": {"cell": {"a": 3.806, "c": 24.217}, "sites": [["Sr", "6c", 0, 0, 0.2268], ["C", "3a", 0, 0, 0], ["O", "3b", 0, 0, 0.5], ["N", "6c", 0, 0, 0.0507]], "relaxed_in": "r²SCAN", "starting_structure": "a calculated one, made by putting other elements into a structure from the Materials Project or the Crystallography Open Database and relaxing it with the learned potential PET-OMat"}, "values": {"host_band_gap_eV": 4.91, "stable_charges": [1, 0], "further_charges_may_be_stable": true, "transition_levels": [{"charges": "+1/0", "above_valence_band_eV": null, "below_conduction_band_eV": null}], "formation_energy_with_fermi_level_at_valence_band_top_eV": {"+1": -2.58, "0": null}, "formation_energy_with_fermi_level_in_mid_gap_eV": -0.13, "growth_for_these_energies": {"favours_the_defect": "most", "chemical_potentials_from_elements_at_0_K_eV": {"Cl": -4.22, "O": -5.56}, "in_equilibrium_with": ["the phases into which the crystal would decompose, in its place", "solid SrO from the Materials Project", "solid SrCN₂ from the Materials Project", "solid Sr₃C₃Cl₂ (structure by analogy)", "solid Sr₂NCl from the Materials Project", "solid Sr₂(CN₂)Cl₂ from the Materials Project"]}}, "ground_state": {"method": "r²SCAN", "program": "our DFT code", "energy_above_hull_meV_per_atom": 27, "magnetic_order": "none"}, "notes_on_the_results": {"notes": ["Aligned by the mean electrostatic potential, HSE06's valence-band top lies 0.56 eV below r²SCAN's, and its conduction-band bottom 0.32 eV above r²SCAN's, whose gap is 4.03 eV with the supercell's settings. Unless it is said below, a deep level stays put while those edges move, so its depth changes by that edge's shift.", "The formation energies and levels are from single points in our DFT code with r²SCAN, at the same k-point, on the structures that VASP relaxed: the perfect cell's and the defect's at a charge of +1. The elements' energies are our DFT code's too, as the chemical potentials are. The structures, the spins, the orbitals that decide which states count, the trapped electron's binding and the band masses are VASP's. So are r²SCAN's own gap and band edges above.", "The level (+1/0) isn't settled: at a charge of 0, the search for a trapped electron found only one that has at most a quarter of its orbital on any one atom, and whose depth this method can't give. Such a carrier can still be a small polaron that one atom shares with its neighbours. By r²SCAN or r²SCAN+rVV10, with the self-interaction taken out, most that we examined had over two thirds of their orbital on seven atoms. It isn't known whether the defect can turn negative.", "At a charge of +1, it has 6 Sr at 2.90 Å and 4 N at 3.47 to 3.49 Å, where O had 6 Sr at 2.64 Å and 4 N at 3.57 Å.", "These energies put the crystal 27 meV per atom above its competing phases of other formulas, which is within the functional's error, so it is taken as level with them, which narrows the chemical potentials' range or fixes them.", "At a charge of −1 the extra electrons spread widely from each of the search's usual starting structures that settled in PBEsol, whose conduction band lies too low. So four distorted starting structures were relaxed again at a k-point where that band lies 0.13 eV higher. None gave a settled structure with those electrons localised in the gap. A DX centre isn't ruled out.", "These further numbers aren't settled. At a charge of 0 the search for a trapped electron found one that is bound by 0.57 eV, but only 19% of it lies on its leading atom. The distortion that traps the electron costs 0.82 eV, so that its light would peak at 3.53 eV.", "These numbers aren't settled, and are only for information. With the Fermi level at the valence-band top, the formation energy came out at 2.24 eV or less at a charge of 0. A bound isn't a run's energy, but that of the next charge with a weakly bound carrier added.", "Cl₂, N₂ and O₂ are taken as no richer than at 1000 K and 1 bar, and all else is at 0 K. With the Fermi level less than 2.58 eV above the valence-band top its energy is below zero, so it would form until it had pushed the Fermi level back.", "Only the nearest neighbours are listed, so longer bonds may be left out. HSE06 often makes so wide a gap too narrow, by a few tenths of an eV or, in the widest, by over 2 eV, so levels may lie further from one edge or both than is given, and one just inside the true gap may be missed. The edges' error also passes into the formation energies of charged states, and of those with a shallow or localised carrier."]}, "run_times": {"this_property": ["Our DFT code, r²SCAN single point (6 atoms, 100 k-points): 4 s on 4 vCPUs (AMD EPYC).", "Our DFT code, HSE06 single point with band energies (6 atoms, 50 k-points, bands at 2 k-points): 16 s on 16 vCPUs (AMD EPYC).", "Our DFT code, r²SCAN single point with band energies (6 atoms, 256 k-points, bands at 4 k-points): 6 s on 4 vCPUs (AMD EPYC).", "Our DFT code, r²SCAN DFPT Γ-point phonons, permittivity and Born charges with their ground state (6 atoms, 100 k-points, further k-points of its own for the field's response): 22 s on 4 vCPUs (AMD EPYC).", "pydefect, finite-size charge corrections, 12 runs: 2 to 3 s each on 4 vCPUs, summing to 26 s.", "Our DFT code, r²SCAN single point, 2 runs (48 atoms, 1 k-point): 12 s (charged cell) and 36 s on 4 vCPUs (Intel Xeon).", "Its runs, timed or not, include those on the perfect crystal, and any on an element, but not those behind its hull of competing phases."]}}